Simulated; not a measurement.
{"formula": "MgCrO4", "space_group": "Cmcm", "property": "point defect", "of": {"defect": "interstitial Cr"}, "method": {"name": "r²SCAN supercell at one k-point, searched from several starting structures in PBEsol, corrected for its size, and set against HSE06's band edges", "program": "VASP 6.6.1, with our DFT code for the band edges and the permittivity, and pydefect 0.10.1 for the correction", "known_error": "This sort of defect wasn't checked systematically, but donors' levels deeper than 0.1 eV were 0.4 eV from measured ones on average, and anion vacancies' 0.6 eV; formation energies were 0.5 eV off for Schottky and Frenkel pairs, nearly all in halides, and a like calculation of neutral oxygen vacancies was 0.8 eV off."}, "notes": ["Charges from +4 to −2 were calculated, in a supercell of 96 atoms whose images lie 11.0 Å apart. There, at one mean-value k-point, away from Γ, VASP relaxed 36 defect structures with PBEsol, and then, with r²SCAN, the best at each charge that the defect held. A relaxation stops, often at its first step in the second functional, once it is predicted to gain under 4 meV more in the first or 8 meV in the second, and that gain is counted. One that runs out of steps may have up to 50 meV left. The size correction (after Kumagai and Oba) uses a static permittivity of 5.9 to 9.6 by axis.", "Where Cr has a partly filled d or f shell, its levels are less sure, since r²SCAN misplaces such a shell.", "Only its likeliest places were calculated, so a lower one may have been missed. Only the nearest neighbours are listed, so longer bonds may be left out.", "The remaining notes are on the crystal's structure and ground state.", "In a chromate or an alkali metal's vanadate, the gap in r²SCAN can be too wide, as four were by 15 to 23% in our tests."], "caution": "Some of these results are doubtful; see the notes after them.", "values": {"stable_charges": null, "transition_levels": null, "formation_energy_with_fermi_level_at_valence_band_top_eV": null, "formation_energy_with_fermi_level_in_mid_gap_eV": null}, "structure": {"cell": {"a": 5.485, "b": 8.314, "c": 6.345}, "sites": [["Mg", "4a", 0, 0, 0], ["Cr", "4c", 0, 0.3587, 0.25], ["O", "8f", 0, 0.2467, 0.0438], ["O", "8g", 0.2479, 0.973, 0.25]], "relaxed_in": "r²SCAN", "starting_structure": "a calculated one from the Materials Project"}, "ground_state": {"method": "r²SCAN", "program": "our DFT code", "energy_above_hull_meV_per_atom": 0, "magnetic_order": "none"}, "notes_on_the_results": {"notes": ["The band edges are HSE06's, by our DFT code, 3.8 eV apart. Aligned by the mean electrostatic potential, HSE06's valence-band top lies 0.67 eV below r²SCAN's, and its conduction-band bottom 0.46 eV above r²SCAN's, whose gap is 2.65 eV with the supercell's settings. Unless it is said below, a deep level stays put while those edges move, so its depth changes by that edge's shift.", "The defect's levels aren't settled, since at a charge of 0 a run didn't finish or didn't settle.", "The study goes on without counting those runs of the defect, so none of the numbers below is settled. That leaves no calculated state at a charge of 0, though one there may be stable. It may lie far lower, so any formation energy below may be far too high, and any charge beyond those that were calculated is a guess. As the Fermi level rises through the gap, the defect's charge goes from +3 to +2, then +1, then −2. (+3/+2) lies 1.01 eV above the valence-band top and 2.78 eV below the conduction-band bottom. (+2/+1) lies 2.38 eV above the valence-band top and 1.41 eV below the conduction-band bottom. (+1/−2) isn't settled: at a charge of 0, a state that holds its electron may be missing. The charge of +1 may not be stable at all, since the state at a charge of −1 may lie lower. The charge of −2 may not be stable at all, since the state at a charge of 0 may lie lower.", "At a charge of +3, with one unpaired electron and 85% of the atoms' spin on two Cr, it has 3 O at 1.62 to 1.78 Å, and one Cr atom has moved 1.7 Å away from it. At a charge of +2, with four unpaired electrons and 87% of the atoms' spin on two Cr, it has 4 O at 1.69 to 2.06 Å, and one Cr atom has moved 1.6 Å away from it. At a charge of +1, with five unpaired electrons and 78% of the atoms' spin on two Cr, it has 5 O at 1.73 to 2.08 Å, and one Cr atom has moved 1.6 Å away from it. At a charge of −2, with two unpaired electrons and 58% of the atoms' spin on two Cr, it has 6 O at 1.94 to 2.02 Å.", "Formation energy, not settled: 1.46 eV with the Fermi level in mid-gap (−3.34 eV at the valence-band top and 2.77 eV at the conduction-band bottom), with a chemical potential, counted from the element at 0 K, of −4.79 eV for Cr, in equilibrium with solid MgO from the Materials Project and solid MgCr₂O₄ from the Materials Project. By these energies the crystal can't form from O₂ at 1000 K and 1 bar (−1.10 eV for O), so the growth that needs the least of that gas is taken, whether or not it is the best. Where the energy is below zero, the defect would form until it had moved the Fermi level.", "At a charge of +1 the defect can capture a hole from the valence-band top, which frees 2.38 eV. Its luminescence isn't settled, since its levels aren't, so these numbers are only for information. The atoms then move, by 0.8 amu^½ Å in mass-weighted distance, and give 0.35 eV to phonons, so the emission peaks at 2.03 eV. Of that relaxation, 0.24 eV is the correction for the cell's size, mostly for the ions' polarisation beyond it. The motion and its forces are only those within the cell. By the forces that set off that motion, the phonons' mean energy is 84 meV, and so the Huang–Rhys factor is 4.2. That makes the band 0.40 eV wide at half its height in the cold, and 0.42 eV at 300 K. The two states' parabolas cross 3.0 eV up, which is the classical barrier to capture without light. Any error in HSE06's gap passes into these energies.", "These further numbers aren't settled. By r²SCAN's own states, at +4, +3, +2, +1 and −2, (+1/−2) lies 0.35 eV below the conduction-band bottom."]}, "run_times": {"this_property": ["Our DFT code, r²SCAN single point (12 atoms, 60 k-points): 5 s on 4 vCPUs (AMD EPYC).", "Our DFT code, HSE06 single point with band energies (12 atoms, 84 k-points, bands at 1 k-point): 33 s on 16 vCPUs (AMD EPYC).", "Our DFT code, r²SCAN single point with band energies (12 atoms, 180 k-points, bands at 4 k-points): 7 s on 4 vCPUs (AMD EPYC).", "Our DFT code, r²SCAN DFPT Γ-point phonons, permittivity and Born charges with their ground state (12 atoms, 128 k-points, further k-points of its own for the field's response): 27 s on 16 vCPUs (AMD EPYC).", "pydefect, finite-size charge corrections, 40 runs: 2 to 4 s each on 4 vCPUs, summing to 91 s.", "Its runs, timed or not, include those on the perfect crystal, and any on an element, but not those behind its hull of competing phases."]}}